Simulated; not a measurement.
{"formula": "Y2Sc3Pt2", "space_group": "C2/m", "property": "electric field gradients and quadrupole couplings", "method": {"name": "r²SCAN", "program": "dft", "known_error": "These runs use the DFT code's usual PAW data, as the ground state did."}, "notes": ["The gradients are for atoms at rest. Vzz is the tensor's principal value of largest size. A coupling is the size of eQVzz/h, for the isotope's tabulated quadrupole moment Q (Stone, IAEA, INDC(NDS)-0833, 2021). A site's number counts its element's sites in the structure's order.", "Spin–orbit coupling is left out, which can move the gradients at and beside Pt. In our tests it moved some heavy elements' by next to nothing, and Bi's in Bi₂Se₃ by over half.", "We haven't compared a gradient at Pt with measurement, so the known error doesn't cover it.", "The gradients are those of the magnetic state, whose order, uneven filling of the orbitals or slight distortion can give a site a gradient or an asymmetry that the structure's symmetry forbids. Where it makes a site's atoms differ, the largest is given. An NQR line leaves out the hyperfine field of that order, which would split it.", "The remaining notes are on the crystal's structure and ground state.", "r²SCAN can give a metal moments that are too large, or that the real one lacks, and can choose the wrong order."], "caution": "Some of these results are doubtful; see the notes after them.", "values": {"sites": {"Y": {"Vzz_1e21_V_per_m2": 4.91, "asymmetry": 0.45}, "Sc1": {"Vzz_1e21_V_per_m2": 2.78, "asymmetry": 0.36, "isotope": "45Sc", "quadrupole_coupling_size_MHz": 14.8, "highest_NQR_line_MHz": 3.12}, "Sc2": {"Vzz_1e21_V_per_m2": -1.12, "asymmetry": 0.68, "isotope": "45Sc", "quadrupole_coupling_size_MHz": 5.98, "highest_NQR_line_MHz": 1.22}, "Pt": {"Vzz_1e21_V_per_m2": -26.0, "asymmetry": 0.75, "Vzz_axis": "at 49° to its shortest bond (to Sc)"}}}, "structure": {"cell": {"a": 11.74, "b": 3.683, "c": 8.542, "beta": 116.93}, "sites": [["Y", "4i", 0.3486, 0, 0.2003], ["Sc", "2a", 0, 0, 0], ["Sc", "4i", 0.1212, 0, 0.4374], ["Pt", "4i", 0.3362, 0, 0.7655]], "relaxed_in": "r²SCAN", "starting_structure": "a calculated one from the Alexandria database"}, "ground_state": {"method": "r²SCAN", "program": "dft", "energy_above_hull_meV_per_atom": 61, "magnetic_order": "ferromagnetic", "kind_of_order_is_decided_in_this_method": false}, "notes_on_the_results": {"notes": ["By Löwdin's projections in the DFT code, Pt's d orbitals hold 9.01 electrons, and dxy + dx²−y² − (dxz + dyz)/2 − dz² is +0.03, with z along the axis of Vzz. These counts move charge from anions to cations, so they compare only between sites with like neighbours, and to about 0.03 electron. A positive imbalance makes Vzz more positive, but uneven p orbitals, which aren't counted, often outweigh it.", "The gradient at Pt is what is left of large parts that cancel.", "At Y, Sc1 and Sc2, a coarser mesh of k-points may change the gradient by up to a quarter, or by 0.04 × 10²¹ V/m² where it is small.", "The remaining notes are on the crystal's structure and ground state.", "The magnetic order is undecided, since the lowest states are too close to rank with confidence."]}, "run_times": {"this_property": ["r²SCAN single point with electric field gradients (7 atoms, 2,400 k-points, spin-polarised): 2.5 min on 16 vCPUs (Intel Xeon).", "r²SCAN single point with electric field gradients on a coarser k-mesh as a check (7 atoms, 1,152 k-points, spin-polarised): 2.2 min on 16 vCPUs (Intel Xeon).", "r²SCAN single point (7 atoms, 648 k-points, spin-polarised): 34 s on 16 vCPUs (AMD EPYC).", "Together these used 85 vCPU-minutes."]}}